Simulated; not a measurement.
{"fragment": "cyclo[C(CH3)N(CH3)SiN(CH3)]", "formula": "SiC4H9N2", "face": "Ru(10-11)", "about": "Part of a network of reactions for the thermal atomic layer deposition of Ru on itself. The slab was cut from the crystal at rev-vdW-DF2's lattice (a = 2.711, c = 4.276 Å), and is 6.5 Å thick, with its lowest 50% of atoms held. In rev-vdW-DF2 its surface energy is 10% above that of the lowest face that was tried, (0001). In rev-vdW-DF2's tests of this slab with Cl, CO and an adatom, a finer k-mesh than the energies' moved an energy of adsorption by up to 0.02 eV (1.0%), a wider cell (where the site was the same) by 0.008 eV (0.4%), and more held layers by 0.09 eV (4.8%), where the percentages are of those energies' mean size.", "method": "Plane-wave PAW DFT. rev-vdW-DF2 made the structures and vibrations, from starts that learned potentials proposed, and r²SCAN+rVV10, optB88-vdW and RPBE are single points on those structures. optB88-vdW is close kin to rev-vdW-DF2, so their agreement shows little, and RPBE has no dispersion, so it binds large fragments too weakly. A star marks what is adsorbed. Each fragment is alone in its cell on a clean face, where a film that grows is crowded and rough. Energies are electronic, with no zero-point energy unless they say so. The slab is Ru56, with its lowest 28 atoms held, in a cell of 0.93 nm² by 25 Å, with a dipole correction. Its k-mesh is 2×2 shifted for structures and 3×3 for energies, which are extrapolated from a Gaussian smearing of 0.2 eV. Each energy had a search for lower electronic states. rev-vdW-DF2's also tested for a magnet, and the other methods have spin only where it found one. Free molecules and solids were relaxed in rev-vdW-DF2 too, in cells and meshes of their own, and each method has one cutoff for them and the slab. Atoms count as bonded within 1.22 times the sum of their covalent radii plus 0.1 Å, and hollows of different stacking aren't told apart. Wavenumbers are with the slab held still, so by the reduced mass the stretch of a bond to one of its atoms is too low, by up to about half where that atom is much the lighter.", "search": "The learned potential PET-MAD relaxed 112 starts, which were made by docking it at random sites. It then tried 96 changes to the lowest. Another learned potential relaxed 144 more starts. DFT relaxed 2 of the proposed structures.", "known_errors": ["Against 9 binding energies of H, O and small molecules on Ru, Rh and Ir, derived from measurements, the mean absolute error was 0.33 eV (29% of the mean size) in rev-vdW-DF2, 0.49 (43%) in r²SCAN+rVV10, 0.33 (29%) in optB88-vdW and 0.29 (25%) in RPBE. In rev-vdW-DF2, all of them were too strong. RPBE's error is mostly that of NH₃ and two alkanes, which it binds too weakly or not at all. In rev-vdW-DF2, 7 differences between them of over 0.2 eV (0.61 on average) were 25% off, and 100% had the right sign. So rev-vdW-DF2 missed our pass mark (0.2 eV and 25%, with differences under 50% off and 85% right in sign). Trends between faces are barely tested. No measured case had a halogen, a precursor or a large ligand, or was on Mo or a compound.", "A random 75 early fragments were searched again, about three times as hard and from another seed. In rev-vdW-DF2 that found a state over 0.1 eV lower (3% of a mean formation energy) in 6 of them, by at most 0.8 eV. The larger ones among them had had about 50 to 65 starts on PET-MAD, where later ones have 112."], "first_starts_that_became_something_else_on_PET-MAD": {"SiN(C(CH3)(NCH3))(CH3)*": 40, "[CH3][N]1[Si]2[N]([CH3])[C]12[CH3]*": 40, "cyclo[C(CH3)(NCH3)N(CH3)Si]*": 2, "Me-amd* + Si*": 2}, "formation_energy_eV": {"reaction": "4 CH4(g) + 2 NH3(g) + SiH4(g) → cyclo[C(CH3)N(CH3)SiN(CH3)]* + 8.5 H2(g)", "rev-vdW-DF2": 0.99, "r²SCAN+rVV10": 1.31, "optB88-vdW": 1.14, "RPBE": 3.9, "range": "2.91 eV, 159% of their mean size (0.32 eV without RPBE)", "signs": "agree"}, "in_rev-vdW-DF2": {"bonded": "C to 1 Ru; N to 1 Ru (×2); Si to 4 Ru", "bonds_to_the_slab_Å": {"C5–Ru(s)": [2.16], "N6–Ru(s)": [2.13], "Si11–Ru(s)": [2.44, 2.45, 2.54, 2.54], "N12–Ru(s)": [2.13]}, "own_bonds_Å": {"C1–C5": 1.51, "C5–N6": 1.48, "N6–C7": 1.46, "N6–Si11": 1.9, "C5–N12": 1.48, "Si11–N12": 1.9, "N12–C13": 1.46}, "bader_charge_e": -0.0, "bader_charges_e": {"C1": 0.02, "C5": 0.4, "N6": -1.24, "C7": 0.33, "Si11": 1.25, "N12": -1.24, "C13": 0.33}, "work_function_eV": {"clean": 5.2, "with_it": 3.96}, "d_band_centre_of_the_bonded_atoms_when_clean_eV": -1.38, "largest_move_of_a_slab_atom_Å": 0.11, "wavenumbers_cm-1": "92 119 126 158 209 212 244 246 258 283 296 314 330 345 384 431 539 547 647 716 777 1013 1014 1076 1086 1090 1120 1135 1148 1195 1344 1381 1386 1409 1411 1416 1422 1432 1437 2876 2878 2894 2946 2948 2999 3000 3002 3030", "poses_and_their_eV_above_it_on_the_structures_mesh": [["C to 1 Ru; N to 1 Ru (×2); Si to 4 Ru", 0.0], ["C to 1 Ru; N to 1 Ru (×2); Si to 3 Ru", 0.42]], "structure_Å": "C1 0.00 0.00 3.18; H2 0.65 0.89 3.16; H3 -0.57 0.00 4.13; H4 0.65 -0.88 3.16; C5 -0.91 0.00 1.98; N6 -1.89 1.11 1.87; C7 -1.81 2.25 2.77; H8 -0.88 2.83 2.61; H9 -2.65 2.92 2.55; H10 -1.86 1.93 3.82; Si11 -3.36 -0.01 1.45; N12 -1.88 -1.12 1.87; C13 -1.79 -2.27 2.77; H14 -1.84 -1.94 3.82; H15 -2.63 -2.94 2.55; H16 -0.86 -2.84 2.61; Ru(s) 0.16 -0.01 0.10; Ru(s) -2.08 1.39 -0.23; Ru(s) -2.08 -1.41 -0.23; Ru(s) -4.81 -1.39 0.06; Ru(s) -4.81 1.38 0.05"}, "run_times": ["a search for a fragment's poses with the learned potential PET-MAD (72 atoms): 527 s on 16 vCPUs (AMD EPYC).", "relaxations with a learned potential, and not DFT (72 atoms): 19 s on one shared H100.", "rev-vdW-DF2 relaxation of a slab, 3 runs (56 to 72 atoms): 27 to 185 s each on 16 vCPUs (AMD EPYC, Intel Xeon).", "rev-vdW-DF2 single point on a slab, with a search for lower electronic states, 3 runs (56 to 72 atoms): 19 to 1,050 s each on 16 vCPUs (AMD EPYC, Intel Xeon).", "r²SCAN+rVV10 single point on a slab, with a search for lower electronic states, 2 runs (56 to 72 atoms): 107 to 401 s each on 16 vCPUs (AMD EPYC, Intel Xeon).", "optB88-vdW single point on a slab, with a search for lower electronic states, 2 runs (56 to 72 atoms): 68 to 139 s each on 16 vCPUs (Intel Xeon).", "RPBE single point on a slab, with a search for lower electronic states, 2 runs (56 to 72 atoms): 29 to 51 s each on 16 vCPUs (AMD EPYC, Intel Xeon).", "rev-vdW-DF2 force constants of an adsorbate by finite differences in the DFT code, 3 runs (72 atoms): 428 to 950 s each on 16 vCPUs (Intel Xeon)."]}